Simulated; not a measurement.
{"series": "Ions by the loss of Cl from MCl2(OtBu), in the gas", "what_changes": "the central atom, M", "about": "These values are gathered from the members' own records, and the series may have further members that aren't given here. A pair of members is compared in the methods that have both. The methods disagree on it if two put it in opposite orders, each by more than any stated margin, and it's otherwise too close to tell if one is within that margin. Signs are counted likewise. A percentage is null where the mean size is within the margin. Agreement between methods doesn't show that they're right.", "quantities": [{"quantity": "the threshold at 0 K of dissociative attachment, with the electron on what is lost, in eV", "methods_and_checks": ["A threshold is the least energy that an electron has to bring for the parts at rest, with no barrier or resonance calculated, and a negative one means that the step gives out energy. Single points in PySCF, in a triple-zeta basis with diffuse functions (quadruple zeta for CCSD(T)), on ωB97X-D3(BJ) structures, with a shared spin–orbit shift and, unless the value is vertical, zero-point energy. A member may never have been made. Each ion has the lowest form that any start reached. Other isomers weren't searched for, and may lie lower. Thresholds of attachment aren't checked against measurements."], "members": [{"member": "e⁻ + ScCl2(OtBu) → ScCl(OtBu) + Cl⁻", "ωB97M-V": 1.66, "PBE0-D3(BJ)": 1.69, "r²SCAN-D4": 1.73, "B2GP-PLYP-D3(BJ)": 1.77, "CCSD(T)": 1.79}, {"member": "e⁻ + YCl2(OtBu) → YCl(OtBu) + Cl⁻", "ωB97M-V": 1.78, "PBE0-D3(BJ)": 1.69, "r²SCAN-D4": 1.71, "B2GP-PLYP-D3(BJ)": 1.73, "CCSD(T)": 1.77}, {"member": "e⁻ + LaCl2(OtBu) → LaCl(OtBu) + Cl⁻", "ωB97M-V": 1.81, "PBE0-D3(BJ)": 1.69, "r²SCAN-D4": 1.68, "B2GP-PLYP-D3(BJ)": 1.73, "CCSD(T)": 1.73}, {"member": "e⁻ + TiCl2(OtBu) → TiCl(OtBu) + Cl⁻", "ωB97M-V": 1.13, "PBE0-D3(BJ)": 1.22, "r²SCAN-D4": 1.34, "B2GP-PLYP-D3(BJ)": 1.26}, {"member": "e⁻ + ZrCl2(OtBu) → ZrCl(OtBu) + Cl⁻", "note": "The singlet of ZrCl(OtBu) lies too close to its triplet to be sure of its spin.", "ωB97M-V": 1.85, "PBE0-D3(BJ)": 1.82, "r²SCAN-D4": 1.84, "B2GP-PLYP-D3(BJ)": 1.93}, {"member": "e⁻ + HfCl2(OtBu) → HfCl(OtBu) + Cl⁻", "ωB97M-V": 1.44, "PBE0-D3(BJ)": 1.75, "r²SCAN-D4": 1.87, "B2GP-PLYP-D3(BJ)": 1.59}, {"member": "e⁻ + BCl2(OtBu) → BCl(OtBu) + Cl⁻", "ωB97M-V": 1.57, "PBE0-D3(BJ)": 1.46, "r²SCAN-D4": 1.35, "B2GP-PLYP-D3(BJ)": 1.49, "CCSD(T)": 1.52}, {"member": "e⁻ + AlCl2(OtBu) → AlCl(OtBu) + Cl⁻", "ωB97M-V": 1.54, "PBE0-D3(BJ)": 1.38, "r²SCAN-D4": 1.38, "B2GP-PLYP-D3(BJ)": 1.47, "CCSD(T)": 1.53}, {"member": "e⁻ + GaCl2(OtBu) → GaCl(OtBu) + Cl⁻", "ωB97M-V": 0.61, "PBE0-D3(BJ)": 0.6, "r²SCAN-D4": 0.55, "B2GP-PLYP-D3(BJ)": 0.67}, {"member": "e⁻ + InCl2(OtBu) → InCl(OtBu) + Cl⁻", "ωB97M-V": 0.18, "PBE0-D3(BJ)": 0.13, "r²SCAN-D4": 0.06, "B2GP-PLYP-D3(BJ)": 0.16}, {"member": "e⁻ + SiCl2(OtBu) → SiCl(OtBu) + Cl⁻", "ωB97M-V": -0.97, "PBE0-D3(BJ)": -0.61, "r²SCAN-D4": -0.51, "B2GP-PLYP-D3(BJ)": -0.77, "CCSD(T)": -0.84}, {"member": "e⁻ + GeCl2(OtBu) → GeCl(OtBu) + Cl⁻", "ωB97M-V": -1.74, "PBE0-D3(BJ)": -1.52, "r²SCAN-D4": -1.46, "B2GP-PLYP-D3(BJ)": -1.65}, {"member": "e⁻ + SnCl2(OtBu) → SnCl(OtBu) + Cl⁻", "ωB97M-V": -1.73, "PBE0-D3(BJ)": -1.58, "r²SCAN-D4": -1.51, "B2GP-PLYP-D3(BJ)": -1.77}, {"member": "e⁻ + PCl2(OtBu) → PCl(OtBu) + Cl⁻", "ωB97M-V": -0.06, "PBE0-D3(BJ)": -0.09, "r²SCAN-D4": -0.14, "B2GP-PLYP-D3(BJ)": -0.12, "CCSD(T)": -0.09}, {"member": "e⁻ + AsCl2(OtBu) → AsCl(OtBu) + Cl⁻", "ωB97M-V": -0.27, "PBE0-D3(BJ)": -0.21, "r²SCAN-D4": -0.25, "B2GP-PLYP-D3(BJ)": -0.24, "CCSD(T)": -0.23}, {"member": "e⁻ + SbCl2(OtBu) → SbCl(OtBu) + Cl⁻", "ωB97M-V": -0.09, "PBE0-D3(BJ)": -0.03, "r²SCAN-D4": -0.05, "B2GP-PLYP-D3(BJ)": -0.04, "CCSD(T)": -0.01}], "agreement": {"margin": 0.05, "all methods": {"on_each_member's_sign": {"agree": 15, "disagree": 0, "too_close_to_tell": 1}, "on_each_pair's_order": {"agree": 105, "disagree": 6, "too_close_to_tell": 9}}, "PBE0-D3(BJ) against ωB97M-V": {"on_each_member's_sign": {"agree": 15, "disagree": 0, "too_close_to_tell": 1}, "on_each_pair's_order": {"agree": 108, "disagree": 5, "too_close_to_tell": 7}, "mean_difference": 0.0425, "mean_absolute_difference_as_percent_of_the_mean_size": 10.2, "mean_absolute_difference_in_changes_between_members_as_percent_of_their_mean_size": 12.2}, "r²SCAN-D4 against ωB97M-V": {"on_each_member's_sign": {"agree": 15, "disagree": 0, "too_close_to_tell": 1}, "on_each_pair's_order": {"agree": 105, "disagree": 5, "too_close_to_tell": 10}, "mean_difference": 0.055, "mean_absolute_difference_as_percent_of_the_mean_size": 14.0, "mean_absolute_difference_in_changes_between_members_as_percent_of_their_mean_size": 16.6}, "B2GP-PLYP-D3(BJ) against ωB97M-V": {"on_each_member's_sign": {"agree": 15, "disagree": 0, "too_close_to_tell": 1}, "on_each_pair's_order": {"agree": 111, "disagree": 2, "too_close_to_tell": 7}, "mean_difference": 0.0312, "mean_absolute_difference_as_percent_of_the_mean_size": 7.1, "mean_absolute_difference_in_changes_between_members_as_percent_of_their_mean_size": 7.4}, "CCSD(T) against ωB97M-V": {"on_each_member's_sign": {"agree": 8, "disagree": 0, "too_close_to_tell": 1}, "on_each_pair's_order": {"agree": 31, "disagree": 1, "too_close_to_tell": 4}, "mean_difference": 0.0222, "mean_absolute_difference_as_percent_of_the_mean_size": 5.7, "mean_absolute_difference_in_changes_between_members_as_percent_of_their_mean_size": 7.4}}}, {"quantity": "the threshold at 0 K of dissociative ionisation, in eV", "methods_and_checks": ["A threshold is the least energy that an electron has to bring for the parts at rest, with no barrier or resonance calculated, and a negative one means that the step gives out energy. Single points in PySCF, in a triple-zeta basis with diffuse functions (quadruple zeta for CCSD(T)), on ωB97X-D3(BJ) structures, with a shared spin–orbit shift and, unless the value is vertical, zero-point energy. A member may never have been made. Each ion has the lowest form that any start reached. Other isomers weren't searched for, and may lie lower. The check that follows covers only the members that are marked as within it. On 16 measured thresholds of dissociative ionisation (of halomethanes, three hydrides and three carbonyls), ωB97M-V is off by a mean of 0.25 eV (2.1%), which passes the limit of 3% that was set beforehand, as do its trends."], "members": [{"member": "e⁻ + ScCl2(OtBu) → ScCl(OtBu)⁺ + Cl + 2 e⁻", "ωB97M-V": 11.44, "PBE0-D3(BJ)": 11.36, "r²SCAN-D4": 11.35, "B2GP-PLYP-D3(BJ)": 11.46, "CCSD(T)": 11.52}, {"member": "e⁻ + YCl2(OtBu) → YCl(OtBu)⁺ + Cl + 2 e⁻", "ωB97M-V": 11.18, "PBE0-D3(BJ)": 11.05, "r²SCAN-D4": 11.08, "B2GP-PLYP-D3(BJ)": 11.11, "CCSD(T)": 11.2}, {"member": "e⁻ + LaCl2(OtBu) → LaCl(OtBu)⁺ + Cl + 2 e⁻", "ωB97M-V": 10.52, "PBE0-D3(BJ)": 10.42, "r²SCAN-D4": 10.44, "B2GP-PLYP-D3(BJ)": 10.45, "CCSD(T)": 10.46}, {"member": "e⁻ + TiCl2(OtBu) → TiCl(OtBu)⁺ + Cl + 2 e⁻", "ωB97M-V": 11.65, "PBE0-D3(BJ)": 11.63, "r²SCAN-D4": 11.72, "B2GP-PLYP-D3(BJ)": 11.64}, {"member": "e⁻ + ZrCl2(OtBu) → ZrCl(OtBu)⁺ + Cl + 2 e⁻", "ωB97M-V": 11.65, "PBE0-D3(BJ)": 11.57, "r²SCAN-D4": 11.6, "B2GP-PLYP-D3(BJ)": 11.63}, {"member": "e⁻ + HfCl2(OtBu) → HfCl(OtBu)⁺ + Cl + 2 e⁻", "ωB97M-V": 11.81, "PBE0-D3(BJ)": 11.7, "r²SCAN-D4": 11.83, "B2GP-PLYP-D3(BJ)": 11.71}, {"member": "e⁻ + BCl2(OtBu) → BCl(OtBu)⁺ + Cl + 2 e⁻", "ωB97M-V": 11.09, "PBE0-D3(BJ)": 11.15, "r²SCAN-D4": 11.12, "B2GP-PLYP-D3(BJ)": 10.99, "CCSD(T)": 11.14}, {"member": "e⁻ + AlCl2(OtBu) → AlCl(OtBu)⁺ (rearranged) + Cl + 2 e⁻", "note": "AlCl(OtBu)⁺ has 1 new Al–C contact at a bonding distance (2.20 Å). So this value isn't comparable with an intact ion's.", "ωB97M-V": 11.96, "PBE0-D3(BJ)": 11.89, "r²SCAN-D4": 11.95, "B2GP-PLYP-D3(BJ)": 11.97, "CCSD(T)": 12.04}, {"member": "e⁻ + InCl2(OtBu) → InCl(OtBu)⁺ + Cl + 2 e⁻", "note": "In ωB97M-V the form found of InCl(OtBu)⁺ lies 0.41 eV above InCl and OtBu⁺ (rearranged), so it's at best metastable, and a loose complex of those would be lower.", "ωB97M-V": 11.16, "PBE0-D3(BJ)": 11.04, "r²SCAN-D4": 11.08, "B2GP-PLYP-D3(BJ)": 11.05}, {"member": "e⁻ + SiCl2(OtBu) → SiCl(OtBu)⁺ + Cl + 2 e⁻", "ωB97M-V": 11.37, "PBE0-D3(BJ)": 11.45, "r²SCAN-D4": 11.44, "B2GP-PLYP-D3(BJ)": 11.34, "CCSD(T)": 11.44}, {"member": "e⁻ + GeCl2(OtBu) → GeCl(OtBu)⁺ + Cl + 2 e⁻", "ωB97M-V": 11.11, "PBE0-D3(BJ)": 11.07, "r²SCAN-D4": 11.07, "B2GP-PLYP-D3(BJ)": 11.04}, {"member": "e⁻ + SnCl2(OtBu) → SnCl(OtBu)⁺ + Cl + 2 e⁻", "ωB97M-V": 10.8, "PBE0-D3(BJ)": 10.71, "r²SCAN-D4": 10.78, "B2GP-PLYP-D3(BJ)": 10.8}, {"member": "e⁻ + PCl2(OtBu) → PCl(OtBu)⁺ + Cl + 2 e⁻", "ωB97M-V": 10.51, "PBE0-D3(BJ)": 10.61, "r²SCAN-D4": 10.57, "B2GP-PLYP-D3(BJ)": 10.42, "CCSD(T)": 10.5}, {"member": "e⁻ + AsCl2(OtBu) → AsCl(OtBu)⁺ + Cl + 2 e⁻", "ωB97M-V": 10.72, "PBE0-D3(BJ)": 10.75, "r²SCAN-D4": 10.7, "B2GP-PLYP-D3(BJ)": 10.63, "CCSD(T)": 10.69}, {"member": "e⁻ + SbCl2(OtBu) → SbCl(OtBu)⁺ + Cl + 2 e⁻", "ωB97M-V": 10.88, "PBE0-D3(BJ)": 10.86, "r²SCAN-D4": 10.85, "B2GP-PLYP-D3(BJ)": 10.74, "CCSD(T)": 10.83}], "agreement": {"margin": 0.05, "all methods": {"on_each_member's_sign": {"agree": 15, "disagree": 0}, "on_each_pair's_order": {"agree": 94, "disagree": 4, "too_close_to_tell": 7}}, "PBE0-D3(BJ) against ωB97M-V": {"on_each_member's_sign": {"agree": 15, "disagree": 0}, "on_each_pair's_order": {"agree": 95, "disagree": 3, "too_close_to_tell": 7}, "mean_difference": -0.0393, "mean_absolute_difference_as_percent_of_the_mean_size": 0.7, "mean_absolute_difference_in_changes_between_members_as_percent_of_their_mean_size": 16.1}, "r²SCAN-D4 against ωB97M-V": {"on_each_member's_sign": {"agree": 15, "disagree": 0}, "on_each_pair's_order": {"agree": 96, "disagree": 1, "too_close_to_tell": 8}, "mean_difference": -0.018, "mean_absolute_difference_as_percent_of_the_mean_size": 0.5, "mean_absolute_difference_in_changes_between_members_as_percent_of_their_mean_size": 12.6}, "B2GP-PLYP-D3(BJ) against ωB97M-V": {"on_each_member's_sign": {"agree": 15, "disagree": 0}, "on_each_pair's_order": {"agree": 99, "disagree": 1, "too_close_to_tell": 5}, "mean_difference": -0.058, "mean_absolute_difference_as_percent_of_the_mean_size": 0.6, "mean_absolute_difference_in_changes_between_members_as_percent_of_their_mean_size": 10.7}, "CCSD(T) against ωB97M-V": {"on_each_member's_sign": {"agree": 9, "disagree": 0}, "on_each_pair's_order": {"agree": 35, "disagree": 0, "too_close_to_tell": 1}, "mean_difference": 0.0167, "mean_absolute_difference_as_percent_of_the_mean_size": 0.5, "mean_absolute_difference_in_changes_between_members_as_percent_of_their_mean_size": 11.9}}}, {"quantity": "the threshold at 0 K of dissociative attachment, with the electron on what remains, in eV", "methods_and_checks": ["A threshold is the least energy that an electron has to bring for the parts at rest, with no barrier or resonance calculated, and a negative one means that the step gives out energy. Single points in PySCF, in a triple-zeta basis with diffuse functions (quadruple zeta for CCSD(T)), on ωB97X-D3(BJ) structures, with a shared spin–orbit shift and, unless the value is vertical, zero-point energy. A member may never have been made. Each ion has the lowest form that any start reached. Other isomers weren't searched for, and may lie lower. Thresholds of attachment aren't checked against measurements."], "members": [{"member": "e⁻ + ScCl2(OtBu) → ScCl(OtBu)⁻ + Cl", "note": "In the reference determinant of CCSD(T), ScCl(OtBu)⁻ is a mixture of spins (⟨S²⟩ is 0.37, against 0.00 for a pure singlet), which makes CCSD(T) less sure.", "ωB97M-V": 4.21, "PBE0-D3(BJ)": 4.33, "r²SCAN-D4": 4.36, "B2GP-PLYP-D3(BJ)": 4.3, "CCSD(T)": 4.19}, {"member": "e⁻ + YCl2(OtBu) → YCl(OtBu)⁻ + Cl", "ωB97M-V": 4.22, "PBE0-D3(BJ)": 4.21, "r²SCAN-D4": 4.38, "B2GP-PLYP-D3(BJ)": 4.15, "CCSD(T)": 4.01}, {"member": "e⁻ + LaCl2(OtBu) → LaCl(OtBu)⁻ + Cl", "ωB97M-V": 4.44, "PBE0-D3(BJ)": 4.38, "r²SCAN-D4": 4.4, "B2GP-PLYP-D3(BJ)": 4.31, "CCSD(T)": 4.13}, {"member": "e⁻ + TiCl2(OtBu) → TiCl(OtBu)⁻ + Cl", "note": "In the reference determinant of B2GP-PLYP-D3(BJ), TiCl(OtBu)⁻ is a mixture of spins (⟨S²⟩ is 0.96, against 0.75 for a pure doublet), which makes B2GP-PLYP-D3(BJ) less sure.", "ωB97M-V": 3.73, "PBE0-D3(BJ)": 4.03, "r²SCAN-D4": 4.19, "B2GP-PLYP-D3(BJ)": 3.99}, {"member": "e⁻ + ZrCl2(OtBu) → ZrCl(OtBu)⁻ + Cl", "ωB97M-V": 4.29, "PBE0-D3(BJ)": 4.46, "r²SCAN-D4": 4.61, "B2GP-PLYP-D3(BJ)": 4.37}, {"member": "e⁻ + HfCl2(OtBu) → HfCl(OtBu)⁻ + Cl", "ωB97M-V": 4.36, "PBE0-D3(BJ)": 4.47, "r²SCAN-D4": 4.66, "B2GP-PLYP-D3(BJ)": 4.42}, {"member": "e⁻ + BCl2(OtBu) → BCl(OtBu)⁻ (as loosely held pieces) + Cl", "note": "BCl(OtBu)⁻ has 1 stretched or broken B–Cl bond (6.44 Å). Without the long bond, its pieces are C4H9BO (Hirshfeld charge -0.24) and Cl (Hirshfeld charge -0.76). So this value isn't comparable with an intact ion's.", "ωB97M-V": 3.75, "PBE0-D3(BJ)": 4.0, "r²SCAN-D4": 3.99, "B2GP-PLYP-D3(BJ)": 3.8, "CCSD(T)": 3.7}, {"member": "e⁻ + AlCl2(OtBu) → AlCl(OtBu)⁻ + Cl", "ωB97M-V": 3.08, "PBE0-D3(BJ)": 3.07, "r²SCAN-D4": 3.23, "B2GP-PLYP-D3(BJ)": 3.14, "CCSD(T)": 3.08}, {"member": "e⁻ + InCl2(OtBu) → InCl(OtBu)⁻ + Cl", "ωB97M-V": 0.78, "PBE0-D3(BJ)": 0.79, "r²SCAN-D4": 0.82, "B2GP-PLYP-D3(BJ)": 0.69}, {"member": "e⁻ + SiCl2(OtBu) → SiCl(OtBu)⁻ + Cl", "ωB97M-V": 2.31, "PBE0-D3(BJ)": 2.39, "r²SCAN-D4": 2.49, "B2GP-PLYP-D3(BJ)": 2.38, "CCSD(T)": 2.3}, {"member": "e⁻ + GeCl2(OtBu) → GeCl(OtBu)⁻ + Cl", "ωB97M-V": 1.05, "PBE0-D3(BJ)": 1.14, "r²SCAN-D4": 1.21, "B2GP-PLYP-D3(BJ)": 1.1}, {"member": "e⁻ + SnCl2(OtBu) → SnCl(OtBu)⁻ + Cl", "ωB97M-V": 0.74, "PBE0-D3(BJ)": 0.8, "r²SCAN-D4": 0.87, "B2GP-PLYP-D3(BJ)": 0.69}, {"member": "e⁻ + PCl2(OtBu) → PCl(OtBu)⁻ + Cl", "ωB97M-V": 2.42, "PBE0-D3(BJ)": 2.47, "r²SCAN-D4": 2.49, "B2GP-PLYP-D3(BJ)": 2.4, "CCSD(T)": 2.3}, {"member": "e⁻ + AsCl2(OtBu) → AsCl(OtBu)⁻ + Cl", "ωB97M-V": 1.94, "PBE0-D3(BJ)": 2.03, "r²SCAN-D4": 2.06, "B2GP-PLYP-D3(BJ)": 1.97, "CCSD(T)": 1.89}, {"member": "e⁻ + SbCl2(OtBu) → SbCl(OtBu)⁻ + Cl", "ωB97M-V": 1.94, "PBE0-D3(BJ)": 2.03, "r²SCAN-D4": 2.09, "B2GP-PLYP-D3(BJ)": 2.0, "CCSD(T)": 1.94}], "agreement": {"margin": 0.05, "all methods": {"on_each_member's_sign": {"agree": 15, "disagree": 0}, "on_each_pair's_order": {"agree": 95, "disagree": 3, "too_close_to_tell": 7}}, "PBE0-D3(BJ) against ωB97M-V": {"on_each_member's_sign": {"agree": 15, "disagree": 0}, "on_each_pair's_order": {"agree": 97, "disagree": 2, "too_close_to_tell": 6}, "mean_difference": 0.0893, "mean_absolute_difference_as_percent_of_the_mean_size": 3.5, "mean_absolute_difference_in_changes_between_members_as_percent_of_their_mean_size": 6.8}, "r²SCAN-D4 against ωB97M-V": {"on_each_member's_sign": {"agree": 15, "disagree": 0}, "on_each_pair's_order": {"agree": 95, "disagree": 2, "too_close_to_tell": 8}, "mean_difference": 0.173, "mean_absolute_difference_as_percent_of_the_mean_size": 6.2, "mean_absolute_difference_in_changes_between_members_as_percent_of_their_mean_size": 8.4}, "B2GP-PLYP-D3(BJ) against ωB97M-V": {"on_each_member's_sign": {"agree": 15, "disagree": 0}, "on_each_pair's_order": {"agree": 96, "disagree": 2, "too_close_to_tell": 7}, "mean_difference": 0.03, "mean_absolute_difference_as_percent_of_the_mean_size": 2.7, "mean_absolute_difference_in_changes_between_members_as_percent_of_their_mean_size": 6.4}, "CCSD(T) against ωB97M-V": {"on_each_member's_sign": {"agree": 9, "disagree": 0}, "on_each_pair's_order": {"agree": 32, "disagree": 1, "too_close_to_tell": 3}, "mean_difference": -0.0856, "mean_absolute_difference_as_percent_of_the_mean_size": 2.7, "mean_absolute_difference_in_changes_between_members_as_percent_of_their_mean_size": 9.6}}}]}